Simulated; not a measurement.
{"formula": "Y2ZrIn3", "space_group": "P4/mmm", "property": "electric field gradients and quadrupole couplings", "method": {"name": "r²SCAN", "program": "dft", "known_error": "In our tests on 74 crystals, none a known magnet or with a U, 83 quadrupole couplings lay typically 10% from the measured ones, but small ones can be far off, and in four salts with nearly degenerate d orbitals Fe's Mössbauer splittings were mostly 1.6 to 3 times too large."}, "notes": ["The gradients are for atoms at rest. Vzz is the tensor's principal value of largest size. A coupling is the size of eQVzz/h, for the isotope's tabulated quadrupole moment Q (Stone, IAEA, INDC(NDS)-0833, 2021). A site's number counts its element's sites in the structure's order.", "Spin–orbit coupling is left out, which can move the gradients at and beside In. In our tests it moved some heavy elements' by next to nothing, and Bi's in Bi₂Se₃ by over half.", "The gradients are those of the magnetic state, whose order, uneven filling of the orbitals or slight distortion can give a site a gradient or an asymmetry that the structure's symmetry forbids. Where it makes a site's atoms differ, the largest is given. An NQR line leaves out the hyperfine field of that order, which would split it.", "The remaining notes are on the crystal's structure and ground state.", "r²SCAN can give a metal moments that are too large, or that the real one lacks, and can choose the wrong order."], "caution": "Some of these results are doubtful; see the notes after them.", "structure": {"cell": {"a": 3.324, "c": 13.37}, "sites": [["Y", "2g", 0, 0, 0.3278], ["Zr", "1a", 0, 0, 0], ["In", "1d", 0.5, 0.5, 0.5], ["In", "2h", 0.5, 0.5, 0.1566]], "relaxed_in": "r²SCAN", "starting_structure": "a calculated one from the Alexandria database"}, "values": {"sites": {"Y": {"Vzz_1e21_V_per_m2": -0.08, "asymmetry": 0.0}, "Zr": {"Vzz_1e21_V_per_m2": 4.61, "asymmetry": 0.0, "isotope": "91Zr", "quadrupole_coupling_size_MHz": 19.6, "highest_NQR_line_MHz": 5.88}, "In1": {"Vzz_1e21_V_per_m2": -14.7, "asymmetry": 0.0, "Vzz_axis": "along c", "isotope": "115In", "quadrupole_coupling_size_MHz": 274, "highest_NQR_line_MHz": 45.7}, "In2": {"Vzz_1e21_V_per_m2": -14.1, "asymmetry": 0.0, "Vzz_axis": "along c", "isotope": "115In", "quadrupole_coupling_size_MHz": 262, "highest_NQR_line_MHz": 43.7}}}, "ground_state": {"method": "r²SCAN", "program": "dft", "energy_above_hull_meV_per_atom": 36, "magnetic_order": "antiferromagnetic", "kind_of_order_is_decided_in_this_method": false}, "notes_on_the_results": {"notes": ["By Löwdin's projections, In1's p orbital along the axis of Vzz holds 0.94 electrons, and the two across it 0.70 each on average; In2's p orbital along the axis of Vzz holds 0.94 electrons, and the two across it 0.72 each on average. These counts move charge from anions to cations, so they compare only between sites with like neighbours, and to about 0.03 electron. In our tests such counts followed large changes of a gradient, but not always those of about 10%.", "At Y and Zr, a coarser mesh of k-points may change the gradient by up to a quarter, or by 0.04 × 10²¹ V/m² where it is small.", "The remaining notes are on the crystal's structure and ground state.", "The magnetic order is undecided, since the lowest states are too close to rank with confidence."]}, "run_times": {"this_property": ["r²SCAN single point with electric field gradients, 2 runs (6 atoms, spin-polarised): 45 s (1,350 k-points) and 65 s (2,592 k-points) on 16 vCPUs (AMD EPYC).", "r²SCAN single point (6 atoms, 576 k-points, spin-polarised): 92 s on 4 vCPUs (AMD EPYC).", "Together these used 35 vCPU-minutes."]}}